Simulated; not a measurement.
{"step": "Mo((CH3)3CN)2(N(CH3)2)2* → Mo(CH3C(CH2)(CH3)N)((CH3)3CN)(N(CH3)2)2* + H*", "covered_by": "C2H5*, 6 in the cell, or 3.4 a nm²", "face": "Mo(110)", "about": "Part of a network of reactions for the thermal atomic layer deposition of Mo on itself. The slab was cut from the crystal at rev-vdW-DF2's lattice (a = 3.149 Å), and is 6.7 Å thick, with its lowest 50% of atoms held. In rev-vdW-DF2's tests of this slab with Cl, CO and an adatom, a finer k-mesh than the energies' moved an energy of adsorption by up to 0.03 eV (1.5%), a wider cell (where the site was the same) by 0.02 eV (0.8%), and more held layers by 0.02 eV (0.9%), where the percentages are of those energies' mean size. ", "method": "Plane-wave PAW DFT in our DFT code. rev-vdW-DF2 made the structures and vibrations, from starts that learned potentials proposed, and r²SCAN+rVV10, optB88-vdW and RPBE are single points on those structures. optB88-vdW is close kin to rev-vdW-DF2, so their agreement shows little. RPBE has no dispersion, so it binds large fragments too weakly, to the slab and to each other. A star marks what is adsorbed. Energies are electronic, with no zero-point energy unless they say so. PET-MAD ran with D3 dispersion. The slab is Mo100, with its lowest 50 atoms held, in a cell of 1.75 nm² by 25 Å, with a dipole correction. Its k-mesh is 2×2 shifted for structures and 3×3 for energies, which are extrapolated from a Gaussian smearing of 0.2 eV. Each energy had a search for lower electronic states. rev-vdW-DF2's also tested for a magnet, and the other methods have spin only where it found one. In a bond or a structure the slab's atoms are marked (s) and the layer's (l), and z is from the slab's highest atom under the layer alone. Atoms count as bonded within 1.22 times the sum of their covalent radii plus 0.1 Å, and hollows of different stacking aren't told apart. Wavenumbers are with the slab held still, so by the reduced mass the stretch of a bond to one of its atoms is too low, by up to about half where that atom is much the lighter. The layer is held still too, so the stretch of a heavy atom's bond to one of its light atoms can be several times too low. The layer's copies are spectators, and whatever the equation names is added to them. Every structure has that same count, which stay whole on the slab but are arranged anew, and its energy is taken against the layer alone, as its own search arranged it, which needn't be the lowest way. What is added can squeeze the spectators into the rest of a small cell, which can cost more than on a wide face at this coverage. Only a metal atom that is added, bare or in a complex, may bond to spectators, and not if one of its ligands is their like. Any other bond to one counts as another species, and so as another step. Whether such a layer would form, or last at a process's temperature, isn't tested here. Each reactant and product is at its lowest found, in a cell of its own with the whole layer. But Mo((CH3)3CN)2(N(CH3)2)2* was sought by landing the free molecule, so a lower form may lie behind a barrier. A path may pass through such a form, and the values still count from the given one.", "the_layer_alone_in_rev-vdW-DF2": {"copies_by_their_bonds": {"C to 1 Mo; C to 3 Mo; H to 1 Mo": 3, "C to 1 Mo; C to 3 Mo; H to 1 Mo (×2)": 2, "C to 1 Mo; C to 3 Mo; H to 1 Mo (×3)": 1}}, "search": "The learned potential PET-MAD began 18 scans and 40 guesses with the bonds half made, tried tops in 64 further arrangements of the spectators, and refined the lowest. DFT tried 2 of its lowest paths, and a lower one may exist. Moves between sites, of the spectators too, are taken to be faster than the step.", "known_errors": ["Against 15 barriers of small molecules on Ru, Rh, Ir and NiAl, derived from measurements (three are those of functionals that match molecular beams, one of them RPBE), the mean absolute error was 0.41 eV (46% of the mean size) in rev-vdW-DF2, 0.50 (55%) in r²SCAN+rVV10, 0.35 (39%) in optB88-vdW and 0.16 (18%) in RPBE. On average rev-vdW-DF2 put the 7 from the gas 0.56 eV (77%) too low, the 5 splittings on the surface 0.29 eV (31%) too low and the 3 recombinations 0.28 eV (22%) too high. In rev-vdW-DF2, 29 differences between them of over 0.2 eV (0.87 on average) were 58% off, and 86% had the right sign. So rev-vdW-DF2 missed our pass mark (0.2 eV and 25%, with differences under 50% off and 85% right in sign). RPBE met it. Trends between faces are barely tested. No measured case had a halogen, a precursor or a large ligand, or was on Mo or a silicide.", "In all 26 whole reactions that were checked against tabulated enthalpies (of metal halides, carbonyls and RuO₄), all four methods put the way from the gaseous precursor to the film too far uphill, by a mean 1.6 to 1.9 eV a molecule (47% to 57% of the mean size). Their spread doesn't show this error, and how it's shared among the steps is unknown.", "That check is of clean faces. Among spectators only two values were checked, water's binding among O on Ru and CO's barrier to burning among O on Rh (with 0.44 of a layer, against the measured 0.5), and the mean absolute error was 0.18 eV (20% of the mean size) in rev-vdW-DF2, 0.33 (37%) in r²SCAN+rVV10, 0.18 (21%) in optB88-vdW and 0.27 (30%) in RPBE. These are too few for a pass.", "A lower arrangement may exist. A fragment that is no step's reactant has seldom had such a start.", "Of 161 random states and tops on covered faces, a search twice as long from another seed found one lower by over 0.1 eV for 29 (18%), by 1.12 eV at most, and only a higher one for 25. It found one for 1 of the 2 that had none.", "In 14 random cases with no spin in the narrower cells, VASP's r²SCAN+rVV10 gave the saddles' heights over their two ends within 0.008 eV of this program's on average (1.0% of their mean size), and 0.04 eV at worst."], "outcome": "The top is a saddle that was converged on DFT's forces, with a negative curvature along its mode. DFT relaxations from its two sides gave the structures before and after it. Those could stop at 0.05 eV/Å, so either may be a shelf and no true minimum.", "top_above_the_reactants_eV": {"covered": {"rev-vdW-DF2": 0.72, "r²SCAN+rVV10": 0.75, "optB88-vdW": 0.85, "RPBE": 0.98, "range": "0.26 eV, 32% of their mean size (0.13 eV without RPBE)"}, "clean": {"rev-vdW-DF2": 0.76, "r²SCAN+rVV10": 0.8, "optB88-vdW": 0.86, "RPBE": 0.95}}, "top_above_the_free_molecule_eV": {"covered": {"rev-vdW-DF2": -1.56, "r²SCAN+rVV10": -2.1, "optB88-vdW": -1.73, "RPBE": 3.93, "range": "6.03 eV, 259% of their mean size (0.54 eV without RPBE)", "signs": "differ, but only by RPBE's"}, "clean": {"rev-vdW-DF2": -3.92, "r²SCAN+rVV10": -4.48, "optB88-vdW": -3.82, "RPBE": 0.51}}, "rise_of_the_top_from_the_clean_face_eV": {"rev-vdW-DF2": 2.36, "r²SCAN+rVV10": 2.38, "optB88-vdW": 2.09, "RPBE": 3.41, "range": "1.32 eV, 52% of their mean size (0.29 eV without RPBE)", "signs": "agree"}, "entrance": "PET-MAD pressed the molecule through the layer onto the slab and lifted it off in several ways, and DFT relaxed only the highest point of the lowest one or two, with the height of its centre held and springs that keep its bonds from stretching far, which can raise it. A point whose layer then moved by over 0.8 Å is passed over, so the easiest way in may be lower. It lay 4.7 Å from the slab, and at -0.28 eV against the free molecule in rev-vdW-DF2. So no clear barrier over the gas was seen, but the potential may hide one further in.", "rates": {"about": "By transition-state theory, at kT/h over the highest in free energy of the top and the two sides, with no tunnelling, diffusion or count of equivalent paths. Where two fragments meet, a constant is per site, and is to be multiplied by both coverages. The adsorbate's atoms vibrate harmonically on a rigid slab, with imaginary modes and those under 50 cm⁻¹ raised to that, which understates the entropy of what is loosely bound. They leave out the layer's own vibrations and the entropy of its arrangements. The products apart have no energy here, so no rise to them is counted.", "°C": [200, 300, 400], "forward": {"rev-vdW-DF2_zero_point_change_to_the_top_eV": -0.19, "rev-vdW-DF2_prefactor_over_the_top_at_300_°C_per_s": "2.4e+12", "log10_rate_constant_per_s": {"rev-vdW-DF2": [6.6, 7.7, 8.4], "r²SCAN+rVV10": [6.4, 7.5, 8.3], "optB88-vdW": [5.2, 6.5, 7.5], "RPBE": [3.9, 5.4, 6.5], "range": [2.7, 2.3, 1.9], "range_without_RPBE": [1.4, 1.2, 0.9]}}, "from_the_gas": {"about": "Of an ideal gas that is trapped at every collision, and then either leaves or takes this step, on 15 sites a nm². It assumes a free way to where the path begins, which may be a ready hole in the layer, so the real chance may be orders of magnitude lower.", "collisions_per_site_and_s_at_10_Pa": [4500.0, 4100.0, 3700.0], "log10_chance_per_collision_if_the_way_in_is_free": {"rev-vdW-DF2": [0.0, 0.0, -0.4], "r²SCAN+rVV10": [0.0, 0.0, 0.0], "optB88-vdW": [0.0, 0.0, 0.0], "RPBE": [-53.4, -46.3, -41.3], "range": [53.4, 46.3, 41.3], "range_without_RPBE": [0.0, 0.0, 0.4]}}}, "in_rev-vdW-DF2": {"apart": {"Mo((CH3)3CN)2(N(CH3)2)2*": "Mo to 4 Mo; N to 1 Mo (×4); C to 1 Mo"}, "along_the_path": {"before": {"eV_against_the_top_on_the_structures_mesh": -0.72, "parting_C21–H24_Å": 1.11, "bonded": "Mo to 4 Mo; N to 1 Mo (×4); C to 1 Mo"}, "top": {"eV_against_the_top_on_the_structures_mesh": 0.0, "parting_C21–H24_Å": 1.54, "bonded": "Mo to 4 Mo; N to 1 Mo (×4); C to 1 Mo (×2); H to 1 Mo"}, "after": {"eV_against_the_top_on_the_structures_mesh": -0.61, "parting_C21–H24_Å": 2.35, "bonded": "Mo to 4 Mo; N to 1 Mo (×4); C to 1 Mo (×2); H to 3 Mo"}}, "at_the_top": {"bonds_to_the_slab_Å": {"Mo1–Mo(s)": [2.67, 2.68, 2.77, 2.88], "N15–Mo(s)": [2.0], "C21–Mo(s)": [2.44], "H24–Mo(s)": [1.83], "N29–Mo(s)": [1.99], "N34–Mo(s)": [2.24], "C35–Mo(s)": [2.66], "N43–Mo(s)": [2.22]}, "own_bonds_Å": {"C2–C6": 1.56, "C6–C7": 1.54, "C6–C11": 1.54, "Mo1–N15": 2.08, "C6–N15": 1.49, "C16–C20": 1.55, "C20–C21": 1.55, "C20–C25": 1.54, "Mo1–N29": 2.06, "C20–N29": 1.48, "Mo1–N34": 2.15, "C30–N34": 1.46, "N34–C35": 1.45, "Mo1–N43": 2.17, "C39–N43": 1.45, "N43–C44": 1.46}, "bader_charge_e": -2.01, "bader_charges_e": {"Mo1": 1.2, "C2": 0.01, "C6": 0.35, "C7": 0.01, "C11": 0.03, "N15": -1.14, "C16": 0.01, "C20": 0.36, "C21": -0.21, "C25": 0.02, "N29": -1.12, "C30": 0.32, "N34": -1.11, "C35": 0.25, "C39": 0.27, "N43": -1.1, "C44": 0.28}, "work_function_eV": {"the_layer_alone": 3.22, "with_it": 2.95}, "wavenumbers_cm-1": "1114i 77 88 102 105 114 129 144 149 156 169 185 202 205 208 213 215 230 232 247 249 265 273 280 287 292 302 314 317 320 333 341 351 357 370 391 398 408 417 420 443 487 494 501 513 516 529 535 549 592 686 759 784 877 883 885 887 892 926 941 944 953 962 995 997 999 1012 1023 1044 1045 1059 1093 1108 1113 1136 1137 1142 1149 1163 1168 1186 1189 1196 1322 1329 1330 1335 1336 1344 1357 1367 1379 1391 1393 1395 1407 1411 1415 1420 1427 1428 1431 1434 1438 1441 1443 1449 1452 1454 1457 1472 1640 2675 2765 2819 2821 2841 2850 2854 2859 2909 2913 2924 2928 2933 2936 2950 2964 2970 2971 2984 2985 2995 3010 3018 3023 3040 3047 3059 3079 3117", "to_the_nearest_spectators_Å": ["H33–H(l) 1.80", "H47–H(l) 1.86", "H4–H(l) 1.90"], "structure_Å": "Mo1 0.00 0.00 2.08; C2 -1.87 3.14 4.10; H3 -2.68 3.50 4.76; H4 -1.89 3.76 3.19; H5 -0.92 3.31 4.61; C6 -2.11 1.64 3.75; C7 -1.36 0.78 4.79; H8 -1.62 -0.28 4.70; H9 -1.62 1.10 5.82; H10 -0.27 0.90 4.69; C11 -3.63 1.44 3.91; H12 -3.95 0.41 3.69; H13 -4.16 2.13 3.25; H14 -3.91 1.67 4.95; N15 -1.62 1.26 2.39; C16 3.87 -1.44 3.27; H17 3.82 -0.53 3.88; H18 4.37 -1.19 2.31; H19 4.51 -2.17 3.79; C20 2.47 -2.06 3.04; C21 2.69 -3.47 2.44; H22 1.77 -4.07 2.47; H23 3.43 -4.02 3.03; H24 3.72 -3.17 1.34; C25 1.82 -2.14 4.44; H26 2.47 -2.68 5.14; H27 0.85 -2.64 4.42; H28 1.67 -1.12 4.84; N29 1.64 -1.25 2.12; C30 1.00 2.78 2.99; H31 1.08 2.54 4.07; H32 -0.02 3.07 2.75; H33 1.67 3.64 2.81; N34 1.39 1.64 2.18; C35 2.80 1.43 2.41; H36 3.06 1.40 3.49; H37 3.39 2.27 1.98; H38 3.12 0.47 1.97; C39 -0.78 -3.01 2.48; H40 0.30 -3.01 2.31; H41 -1.25 -3.82 1.87; H42 -0.98 -3.28 3.54; N43 -1.33 -1.71 2.14; C44 -2.69 -1.63 2.66; H45 -2.72 -1.72 3.77; H46 -3.13 -0.66 2.37; H47 -3.32 -2.44 2.25; Mo(s) -1.89 1.41 0.41; Mo(s) -1.11 -1.23 -0.02; Mo(s) 0.81 1.50 0.02; Mo(s) 1.60 -1.16 0.13; Mo(s) 2.58 -3.74 0.02; Mo(s) 3.52 1.36 -0.15; H(l) 3.00 4.34 1.82; H(l) -3.19 -4.24 1.80; H(l) -3.30 3.97 1.93"}}, "notes": ["In RPBE the reactant lies above the free molecule at this structure, so barriers and rates from that state mean little there."], "run_times": ["a search for a fragment's layers with the learned potential PET-MAD (233 atoms): 8,988 s on 16 vCPUs (AMD EPYC).", "anneals by molecular dynamics, and relaxations with a learned potential, and not DFT (142 atoms): 58 s on one shared H100.", "relaxations with a learned potential, and not DFT (142 atoms): 1 s on one shared H100.", "rev-vdW-DF2 relaxation of a slab in our DFT code, 5 runs (142 atoms): 191 to 334 s each on 16 vCPUs (AMD EPYC).", "rev-vdW-DF2 single point on a slab in our DFT code, with a search for lower electronic states, 2 runs (142 atoms): 86 to 806 s each on 16 vCPUs (AMD EPYC, Intel Xeon).", "a search for a fragment's poses with the learned potential PET-MAD (147 atoms): 1,526 s on 16 vCPUs (AMD EPYC).", "a search for a step's saddles with the learned potential PET-MAD, 2 runs (147 to 189 atoms): 1,020 to 2,266 s each on 16 vCPUs (AMD EPYC).", "a search for a fragment's poses among spectators with the learned potential PET-MAD (189 atoms): 2,797 s on 16 vCPUs (AMD EPYC).", "rev-vdW-DF2 search for a saddle and its ends in our DFT code, with the learned potential PET-MAD choosing the steps (189 atoms): 3,042 s on 16 vCPUs (Intel Xeon).", "r²SCAN+rVV10 single point on a slab in our DFT code, with a search for lower electronic states, 2 runs (142 to 189 atoms): 296 to 381 s each on 16 vCPUs (AMD EPYC).", "optB88-vdW single point on a slab in our DFT code, with a search for lower electronic states, 2 runs (142 to 189 atoms): 124 to 179 s each on 16 vCPUs (AMD EPYC, Intel Xeon).", "RPBE single point on a slab in our DFT code, with a search for lower electronic states, 2 runs (142 to 189 atoms): 85 to 105 s each on 16 vCPUs (AMD EPYC).", "a run of our DFT code that needed more memory (189 atoms): 407 s on 16 vCPUs (AMD EPYC).", "rev-vdW-DF2 single point on a slab in our DFT code, with a search for lower electronic states (189 atoms): 283 s on 32 vCPUs (AMD EPYC).", "rev-vdW-DF2 force constants of an adsorbate by finite differences in our DFT code, 8 runs (189 atoms): 1,327 to 3,753 s each on 16 vCPUs (AMD EPYC, Intel Xeon)."]}